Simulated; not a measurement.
{"formula": "CdSe", "space_group": "P6_3mc", "property": "point defect", "of": {"defect": "Y on Cd's site"}, "method": {"name": "r²SCAN+rVV10 supercell at one k-point, searched from several starting structures in PBEsol, corrected for its size, and set against HSE06's band edges, with the energies of the states that are stable or nearly so from a larger supercell of 96 atoms", "program": "VASP 6.6.1, with our DFT code for the band edges and the permittivity, and pydefect 0.10.1 for the correction", "known_error": "Twenty donors' levels were 0.15 eV from measured ones on average, but the seven deeper than 0.1 eV were 0.4 off and the worst 1.4; formation energies were 0.5 eV off for Schottky and Frenkel pairs, nearly all in halides, and a like calculation of neutral oxygen vacancies was 0.8 eV off; those tests had no larger supercell."}, "notes": ["Charges from +1 to −1 were calculated, in a supercell of 48 atoms whose images lie 11.1 Å apart. There, at one mean-value k-point, away from Γ, VASP relaxed nine defect structures with PBEsol, and then, with r²SCAN+rVV10, the best at each charge that the defect held. A relaxation stops, often at its first step in the second functional, once it is predicted to gain under 4 meV more in the first or 8 meV in the second, and that gain is counted. One that runs out of steps may have up to 50 meV left. The size correction (after Kumagai and Oba) uses a static permittivity of 9.4 to 9.9 by axis.", "A DX centre isn't ruled out, since the search has missed that deep state of charge −1 in other such donors. Only the nearest neighbours are listed, so longer bonds may be left out."], "caution": "The crystal's structure or ground state is in some doubt; see the notes after the results.", "structure": {"cell": {"a": 4.317, "c": 7.042}, "sites": [["Cd", "2b", "1/3", "2/3", 0], ["Se", "2b", "1/3", "2/3", 0.3757]], "relaxed_in": "r²SCAN+rVV10", "starting_structure": "a measured one from the Crystallography Open Database"}, "values": {"host_band_gap_eV": 1.58, "stable_charges": [1, 0], "transition_levels": [{"charges": "+1/0", "above_valence_band_eV": 1.57, "below_conduction_band_eV": 0.02, "kind": "shallow donor"}], "formation_energy_with_fermi_level_at_valence_band_top_eV": {"+1": -0.51, "0": 1.05}, "formation_energy_with_fermi_level_in_mid_gap_eV": 0.28, "growth_for_these_energies": {"favours_the_defect": "most", "chemical_potentials_from_elements_at_0_K_eV": {"Y": -3.3, "Cd": 0.0}, "in_equilibrium_with": ["elemental Cd", "solid Y₂Se₃ from the Materials Project"]}}, "ground_state": {"method": "r²SCAN+rVV10", "program": "our DFT code", "energy_above_hull_meV_per_atom": 0, "magnetic_order": "none"}, "notes_on_the_results": {"notes": ["Aligned by the mean electrostatic potential, HSE06's valence-band top lies 0.27 eV below r²SCAN+rVV10's, and its conduction-band bottom 0.24 eV above r²SCAN+rVV10's, whose gap is 1.07 eV with the supercell's settings. Unless it is said below, a deep level stays put while those edges move, so its depth changes by that edge's shift.", "With r²SCAN+rVV10, VASP also relaxed the states that are stable or nearly so in a larger supercell, of 96 atoms whose images lie 14.1 Å apart, and corrected them likewise. That changed their energies by 0.00 eV at +1. The results include those changes, while the structures and any other state's energy are the first cell's. Counting from the valence-band top, the first cell alone gave (+1/0) shallow, about 0.017 eV from the conduction-band bottom by a hydrogen-like model.", "The level (+1/0) is shallow: no deeper state of its electron was found by a search that began in PBEsol, and a hydrogen-like model with a calculated band mass of 0.11 free-electron masses binds it by roughly 0.017 eV.", "At a charge of +1, it has 4 Se at 2.72 Å, where Cd had 4 Se at 2.64 Å.", "With the Fermi level less than 0.51 eV above the valence-band top its energy is below zero, so it would form until it had pushed the Fermi level back.", "The remaining notes are on the crystal's structure and ground state.", "At its size, the gap in r²SCAN+rVV10 is typically 20 to 40% too narrow, by our tests, and can be under half the real one."]}, "run_times": {"this_property": ["Our DFT code, r²SCAN single point, 2 runs (4 atoms): 6 s (108 k-points) and 7 s (486 k-points) on 4 vCPUs (AMD EPYC).", "Our DFT code, r²SCAN single point with band energies, 3 runs (4 atoms): from 5 s (108 k-points, bands at 3 k-points) to 8 s (108 k-points, bands at 64 k-points) on 4 vCPUs (AMD EPYC), summing to 20 s.", "Our DFT code, HSE06 single point (4 atoms, 196 k-points): 13 s on 16 vCPUs (AMD EPYC).", "Our DFT code, r²SCAN DFPT Γ-point phonons, permittivity and Born charges with their ground state (4 atoms, 245 k-points, 700-point k-mesh for the density and further k-points of its own for the field's response): 83 s on 4 vCPUs (AMD EPYC).", "pydefect, finite-size charge corrections, 9 runs: 2 to 3 s each on 4 vCPUs (AMD EPYC), summing to 21 s.", "Its runs, timed or not, include those on the perfect crystal, and any on an element, but not those behind its hull of competing phases."]}}